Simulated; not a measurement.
{"material": "amorphous Al₅₄Hf₃₂Zr₁₄ oxide", "nominal_atomic_percent": {"Al": 19.78, "Hf": 11.72, "O": 63.37, "Zr": 5.13}, "how_its_cells_were_made": "The learned potential PET-MAD-S 1.6 cooled 6 melts of about 101 atoms (starting temperature 3700 to 4400 K) at 82 to 96 K/ps, with its pressure corrected to DFT's, to 45% of their starting temperature, and then to 300 K in a few ps. VASP, in r²SCAN+rVV10 without spin, then relaxed each glass's atoms and volume at 0 K. Springs kept the hot anions from pairing. So fast a quench leaves more disorder than a real glass has, and the composition may really crystallise or unmix.", "cell": "Number 4 of 6. One cell's values scatter about the glass's.", "atoms_in_the_cell": {"Al": 20, "Hf": 11, "O": 64, "Zr": 6}, "structure": {"method": "A learned potential's quench, last relaxed in r²SCAN+rVV10 by our DFT code.", "cubic_cell_side_angstrom": 10.482, "positions_angstrom": {"Al": [[2.11, 3.78, 9.28], [0.86, 9.71, 9.33], [1.23, 2.89, 3.43], [9.89, 0.47, 1.74], [6.6, 3.36, 6.39], [4.68, 3.08, 1.06], [1.92, 1.37, 0.81], [5.33, 0.92, 6.22], [4.48, 2.97, 8.5], [10.03, 1.46, 5.29], [0.62, 5.65, 7.92], [7.42, 3.68, 0.34], [3.27, 3.23, 6.01], [7.25, 5.09, 2.63], [7.59, 1.1, 10.33], [5.32, 7.14, 3.58], [8.16, 0.57, 7.26], [4.79, 5.94, 0.87], [6.05, 8.24, 6.6], [8.57, 9.58, 4.32]], "Hf": [[9.46, 7.88, 6.8], [4.75, 10.19, 9.05], [3.94, 4.44, 3.61], [6.81, 8.66, 1.03], [8.83, 6.64, 10.27], [9.31, 7.4, 2.66], [10.2, 2.09, 8.92], [1.62, 5.81, 1.49], [3.42, 9.01, 1.18], [3.43, 6.88, 5.86], [7.25, 1.96, 3.28]], "O": [[6.03, 4.65, 1.11], [5.85, 5.42, 3.72], [1.64, 4.51, 2.99], [8.36, 9.66, 6.16], [7.72, 6.5, 1.66], [5.81, 9.84, 7.23], [10.28, 5.97, 6.29], [6.46, 10.21, 10.18], [10.14, 5.95, 1.16], [2.14, 8.41, 5.56], [3.18, 6.96, 0.91], [0.32, 9.04, 7.71], [7.56, 8.61, 3.2], [3.6, 6.58, 3.77], [1.01, 7.39, 2.71], [5.28, 2.74, 2.86], [0.41, 3.91, 8.22], [3.27, 4.91, 5.52], [7.01, 7.45, 9.78], [3.7, 4.7, 1.65], [7.49, 7.36, 7.1], [5.02, 9.99, 2.08], [9.52, 1.74, 6.92], [8.75, 0.88, 4.22], [6.87, 1.66, 6.89], [3.14, 0.19, 10.46], [0.67, 1.65, 2.3], [5.36, 7.4, 1.85], [7.56, 3.24, 4.78], [0.0, 3.06, 4.71], [3.29, 1.99, 1.8], [8.13, 0.77, 1.58], [4.62, 8.49, 10.11], [1.28, 0.73, 8.32], [6.19, 2.32, 0.12], [9.96, 9.6, 2.87], [1.23, 2.65, 10.27], [1.76, 8.45, 10.15], [8.89, 8.46, 0.81], [3.26, 9.08, 8.0], [4.96, 2.85, 5.73], [3.66, 0.43, 5.54], [5.74, 3.98, 7.92], [7.7, 4.75, 6.74], [9.9, 6.78, 8.6], [9.74, 8.14, 4.74], [4.88, 7.03, 7.34], [2.76, 2.64, 4.37], [5.25, 8.02, 5.07], [4.45, 1.33, 7.92], [0.34, 0.28, 0.23], [5.97, 0.74, 4.41], [8.66, 5.69, 3.79], [7.96, 3.54, 2.12], [2.54, 9.96, 2.8], [0.81, 0.24, 5.19], [2.18, 6.44, 7.47], [1.8, 5.47, 9.8], [8.64, 0.46, 8.93], [2.9, 3.37, 7.69], [3.76, 3.3, 10.01], [4.73, 5.89, 9.59], [8.7, 2.59, 10.15], [7.82, 4.98, 9.66]], "Zr": [[4.16, 0.86, 3.4], [2.14, 10.21, 6.76], [9.13, 4.59, 5.34], [3.15, 7.18, 9.15], [1.17, 9.01, 3.91], [6.47, 5.87, 8.36]]}}, "density": {"method": "The volume that VASP's r²SCAN+rVV10 gave after the learned potential's quench.", "known_error": "It was 4% from the measured density (root mean square) in 45 oxide glasses and dense films.", "g_per_cm3": 5.87}, "thermal_conductivity": {"method": "Calculated by the harmonic theory of Allen and Feldman, in r²SCAN+rVV10 without spin, by our plane-wave PAW DFT code. That relaxed the cell's atoms again at its volume, to 0.003 eV/Å, and found its force constants by perturbation theory, at 500 eV and Γ. They were interpolated to 4×4×4 wavevectors, with the long-ranged forces of the Born charges. A mode's diffusivity sums its couplings to the others by the heat flux, and we gave that sum's delta function a Gaussian's standard deviation of 1.3 meV, which is four spacings of the lower half of the modes. The modes have Bose–Einstein statistics, and the structure is frozen at every temperature. Anharmonicity, the long free paths of sound waves, any electrons' heat and a film's interfaces are left out.", "known_error": "It usually reads low, and it failed its check on films. For about 55 bulk oxide glasses at room temperature, it gave a median 0.8 of the measured value, and 0.65 to 1.1 for eight in ten. About a quarter of those were measured as diffusivities, which we multiplied by our own heat capacities. For 19 oxide and nitride films the median was 0.8 too, but that range was 0.5 to 1.6, and it predicted the changes between one laboratory's films no better than assuming none. In–Zn and In–Ga–Zn oxides read 0.45 to 0.75, and no oxide of Hf or Zr could be checked. Other temperatures are nearly unchecked, and the cold values can be much lower still, as Si₃N₄'s was at 100 K.", "at_300_k_w_per_m_k": 0.982, "along_x_y_and_z_at_300_k_w_per_m_k": [0.958, 0.928, 1.06], "by_temperature_w_per_m_k": {"100 K": 0.392, "150 K": 0.601, "200 K": 0.767, "250 K": 0.891, "300 K": 0.982, "400 K": 1.1, "500 K": 1.17, "600 K": 1.21}}, "dielectric_response": {"method": "Perturbation theory in r²SCAN+rVV10 by our DFT code, on a shifted 2×2×2 mesh, with the ions' part from the harmonic modes at Γ. One soft mode can dominate that part in a cell.", "known_error": "These weren't themselves checked against measurements. In 356 oxide cells both constants were a median 2% above those of a method in VASP, whose static constant erred by about 25% against measured oxides. That one was 1.6 to 1.8 times too high for five of nine films with much La or Zr, and only 0.4 to 0.6 of the four highest measured constants, those of Nb₂O₅, SrTa₂O₆, LaLuO₃ and a bismuth borate.", "electronic_dielectric_constant": 3.71, "static_dielectric_constant": 14.3, "mean_born_charges_e": {"Al": 2.94, "Hf": 4.74, "O": -2.2, "Zr": 4.95}}, "run_times": ["r²SCAN+rVV10 relaxation, perturbation theory with a field and Allen–Feldman sums in our DFT code (101 atoms): 542 s on 16 vCPUs (AMD EPYC)."]}